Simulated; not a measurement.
{"formula": "KF", "space_group": "Fm-3m", "property": "an insulator's quasiparticle gap, as photoemission measures it", "method": {"name": "G₀W₀, starting from the crystal as relaxed in r²SCAN", "program": "dft", "settings": {"start": "HSE06"}, "as_run": ["G₀W₀ from HSE06, by the DFT code, on the structure that r²SCAN relaxed in the DFT code, with the screening's full dependence on frequency and without spin–orbit coupling or phonons."], "by_quantity": ["band gap, least direct gap: G₀W₀ from HSE06"], "in_general": "One step of many-body perturbation theory corrects a starting functional's band edges for screened exchange and correlation. Excitons, phonons and spin–orbit coupling, which usually lower absorption edges, are left out. Started from r²SCAN it averaged 0.1 eV above 24 simple solids' measured gaps, and started from HSE06 0.3, scattering by 0.2. From r²SCAN, shallow filled d levels left gaps too narrow, by 1.4 eV in CuCl and 0.5 in ZnO, probably partly because our basis is incomplete. The DFT code calculates the quasiparticle levels. Our own scripts extrapolate them in plane waves and k-points, interpolate the corrections onto the crystal's denser bands, and for heavy atoms may estimate spin–orbit coupling from its effect in r²SCAN."}, "notes": ["G₀W₀ from HSE06, by the DFT code, on the structure that r²SCAN relaxed in the DFT code, with the screening's full dependence on frequency and without spin–orbit coupling or phonons."], "values": {"band_gap_by_G₀W₀_from_HSE06_in_eV": 11.25, "least_direct_gap_by_G₀W₀_from_HSE06_in_eV": 11.25, "excess_of_the_least_direct_gap_over_the_band_gap_by_G₀W₀_from_HSE06_in_eV": 0}, "structure": {"cell": {"a": 5.318}, "sites": [["K", "4a", 0, 0, 0], ["F", "4b", 0.5, 0.5, 0.5]], "relaxed_in": "r²SCAN", "starting_structure": "a measured one from the Crystallography Open Database"}, "notes_on_the_results": {"notes": ["Band gap by G₀W₀: 11.25 eV, direct, at Γ. Other k-points, in another valley or along a flat band, lie so near an edge in energy that whether the gap is direct is too close to tell. Taken at face value, the valence band is 0.01 eV lower at a point near k = (0.18, 0.18, 0) than at Γ. Here k is in the reciprocal axes of the conventional cell.", "In HSE06, G₀W₀'s two edge states lie 8.26 eV apart. With bare exact exchange in place of HSE06's exchange and correlation they would lie 17.9 eV apart, so screening takes back 6.7 eV. The quasiparticles' weights Z are 0.83 at the top and 0.91 at the bottom.", "Convergence: 128 k-points, with the screening and the empty bands cut off at 100 eV, give an unconverged 10.51 eV. Extrapolating the mesh, from 64 and 128 points, changes that by −0.02 eV. Extrapolating the basis, by runs with harder PAW files and cutoffs of up to 600 eV on a coarser mesh, from r²SCAN, changes it by +0.75 eV. The numerical error is about ±0.10 eV, mostly from the basis."], "on_the_method": {"caveats": ["The numerical error is about ±0.10 eV, mostly from the basis."], "uncertainty_of_the_calculation": {"band gap": "0.1 eV"}}}, "run_times": {"this_calculation": ["G₀W₀@HSE06 quasiparticle energies with their ground state, 2 runs (2 atoms, 93 bands, 100 eV screening cutoff): 12 s (4×4×4 k-mesh) and 23 s (128 k-points) on 4 vCPUs (Intel Xeon).", "G₀W₀@r²SCAN quasiparticle energies with their ground state, 4 runs (2 atoms, 2×2×2 k-mesh): from 2 s (93 bands, 100 eV screening cutoff) to 93 s (1,263 bands, 600 eV screening cutoff) on 4 vCPUs (Intel Xeon), summing to 2.0 min.", "r²SCAN single point with band energies (2 atoms, 6×6×6 k-mesh, bands at 9 k-points): 1 s on 4 vCPUs (Intel Xeon).", "Together these used 10 vCPU-minutes."]}}